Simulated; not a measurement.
{"formula": "BaCe2CoN4", "space_group": "Cmcm", "property": "magnetic ground state among collinear orders", "method": {"name": "r²SCAN", "program": "dft", "known_error": "On insulators without a U in our tests, it told rightly whether a magnet has a net moment or is an antiferromagnet in 124 of 135, missed measured ordered moments by 0.4 μB on average, and gave an order to 9 of 22 that really have none. Its competing phases and elements may have used any of our builds. Put on one zero, their energies agreed within 0.13 meV per atom in nine of ten, but about one magnetic run in fifty ended in another state."}, "notes": ["The moments are spins alone, and a site's is that within a sphere whose radius is about 0.4 of its atom's shortest bond.", "A label such as N3 counts that element's sites, in the structure's order."], "caution": "Some of these results are doubtful; see the notes after them.", "values": {"magnetic_order": "antiferromagnetic", "kind_of_order_is_decided_in_this_method": true, "net_moment_μB_per_formula_unit": 0.0, "site_moments_μB": {"Ce": [0.04, -0.04], "Co": [2.02, -2.02], "N3": [0.07, -0.07]}, "list_of_orders": [{"order": "the ground state's order (spins opposed in all of the Co–Co pairs at 3.61 Å, half at 6.30 Å, half at 6.47 Å and none at 7.18 Å)", "energy_meV_per_magnetic_atom": -54}, {"order": "spins opposed in all of the Co–Co pairs at 3.61 Å, half at 6.30 Å, half at 6.47 Å and half at 7.18 Å", "energy_meV_per_magnetic_atom": -53}, {"order": "spins opposed in all of the Co–Co pairs at 3.61 Å, half at 6.30 Å, half at 6.47 Å and all at 7.18 Å", "energy_meV_per_magnetic_atom": -53}, {"order": "spins opposed in half of the Co–Co pairs at 3.61 Å, 3/4 at 6.30 Å, 1/4 at 6.47 Å and all at 7.18 Å", "energy_meV_per_magnetic_atom": -28}, {"order": "parallel spins", "energy_meV_per_magnetic_atom": 0}]}, "structure": {"cell": {"a": 3.594, "b": 12.077, "c": 11.821}, "sites": [["Ba", "4c", 0, 0.0991, 0.25], ["Ce", "8f", 0, 0.3668, 0.0519], ["Co", "4c", 0, 0.8328, 0.25], ["N", "4a", 0, 0, 0], ["N", "4c", 0, 0.4124, 0.25], ["N", "8f", 0, 0.2515, 0.6092]], "relaxed_in": "r²SCAN", "starting_structure": "a calculated one from the Alexandria database"}, "ground_state": {"method": "r²SCAN", "program": "dft", "energy_above_hull_meV_per_atom": 0}, "notes_on_the_results": {"notes": ["By their coarse meshes of k-points, the list's energies can be several meV off.", "Spins are opposed in all of the Co–Co pairs at 3.59 Å. The spins form (110) layers 1.1 to 2.3 Å apart, two up and two down.", "This is the lowest state found from 11 collinear starts. The list's distances and energies, per Co, are from rougher runs with fewer k-points, on the structure relaxed from parallel spins. With the two compared states relaxed and with the full k-points, this state lies 59 meV per Co below parallel spins. The list leaves out further states, from +0.2 up.", "Without a U, the gap in r²SCAN of a compound with moments on an open d shell can be several times too narrow."]}}